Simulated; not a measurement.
{"material": "amorphous Al₅₀Si₅₀ oxynitride with 47% N", "family": "silicate glasses and oxynitrides", "design": {"base": "Si", "second": "Al", "second_percent": 50, "third": null, "third_percent": 0, "fourth": null, "fourth_percent": 0, "nitrogen": 47}, "nominal_atomic_percent": {"Al": 20.69, "N": 27.55, "O": 31.07, "Si": 20.69}, "method": "One cell of this glass, which learned potentials quenched from the melt and DFT then relaxed. One cell's values scatter about the glass's. Springs kept the hot anions from pairing. So fast a quench leaves more disorder than a real glass has, and the composition may really crystallise or unmix. VASP then calculated the cells in r²SCAN+rVV10 at one k-point, without spin. A cell counts as relaxed if no force is over 0.15 eV/Å. A learned potential proposes how the ions follow a strain or a field, and directions in which it slides are pinned. That can leave one cell's modulus a fifth too high. The moduli are Voigt's averages, an upper bound. Neighbours are counted within 1.32 times the cation's usual distance to its three nearest anions, and their means are over the cations. The mean bond length averages each kind of bond's median. The formation energy is from the elements' crystals and molecules, whose runs had their own cutoff and k-meshes, with no correction. The electrons' responses are plain r²SCAN's. The spectrum is of independent electrons on a finer mesh, with the empty bands raised by HSE06's shift. Tauc's line is fitted where α is 30,000 to 200,000 per cm, and no gap is given where it ends well below the cells' lowest transitions. The index is at 633 nm, from ε∞ in a finite field, with that spectrum's dispersion.", "check_against_measurements": {"summary": "Against measurements on dense films and bulk glasses of oxides and oxynitrides, this method's mean error, and its root-mean-square error in a change, were: density 1% low and 5% (45 cases); Young's modulus 18% low and 21% (29 cases); index 1% high and 3% (34 cases); dielectric constant κ 3% low and 37% (76 cases); Tauc gap 13% low and 23% (31 cases, and 1 with no value). Over amorphous materials of all sorts, they were 1% high and 2% for 50 bond lengths, and 1% high and 13% for 53 coordination numbers. No formation energy or thermal conductivity was compared.", "properties": {"density": {"bar": "met", "least_change_taken_as_resolved": "12%"}, "Young's modulus": {"bar": "missed, with an error in a change of 21% (23% among films), against a bar of 11% and 64% for predicting no change", "least_change_taken_as_resolved": "26%"}, "refractive index": {"bar": "missed, with an error in a change of 4.1% among films, against a bar of 3.5% and 19% for predicting no change", "least_change_taken_as_resolved": "7%"}, "dielectric constant κ": {"bar": "missed, with an error in a change of 37% (45% among films), against a bar of 15% and 90% for predicting no change", "least_change_taken_as_resolved": "57%"}, "Tauc gap": {"bar": "missed, with an error in a change of 23%, against a bar of 9% and 39% for predicting no change", "least_change_taken_as_resolved": "26%"}, "mean bond length": {"bar": "missed, with an error in a change of 2.7% among films, against a bar of 2% and 22% for predicting no change", "least_change_taken_as_resolved": "4%"}, "mean coordination number": {"bar": "missed, with an error in a change of 13% (15% among films), against a bar of 10% and 69% for predicting no change", "least_change_taken_as_resolved": "17%"}}}, "atoms_in_the_cell": {"Al": 21, "N": 29, "O": 32, "Si": 22}, "density_g_per_cm3": 3.062, "youngs_modulus_gpa": 194.188, "mean_coordination": 4.233, "mean_bond_length_angstrom": 1.788, "formation_energy_ev_per_atom": -2.114, "bulk_modulus_gpa": 134.147, "shear_modulus_gpa": 77.136, "failures": [], "structure_from_the_learned_potential": {"cubic_cell_side_angstrom": 10.451, "positions_angstrom": {"Al": [[9.689, 4.845, 4.426], [6.107, 9.921, 1.001], [2.317, 7.434, 3.016], [0.559, 7.031, 5.823], [5.033, 1.633, 8.397], [10.33, 6.156, 9.457], [0.396, 3.166, 2.011], [2.808, 9.87, 1.447], [4.404, 0.554, 5.837], [8.416, 1.094, 8.643], [5.727, 4.981, 0.729], [5.379, 7.57, 3.819], [1.44, 7.791, 0.485], [8.998, 8.987, 9.847], [7.114, 5.241, 3.111], [8.333, 1.837, 5.486], [10.437, 3.538, 9.618], [1.905, 4.812, 3.859], [7.07, 6.473, 9.363], [4.074, 3.969, 6.408], [2.258, 2.05, 10.176]], "N": [[7.896, 5.421, 4.871], [7.97, 9.638, 8.306], [4.683, 7.39, 5.565], [5.557, 5.067, 6.631], [4.101, 1.941, 9.952], [8.833, 7.219, 9.092], [1.449, 3.606, 0.475], [6.873, 3.916, 1.894], [8.171, 6.49, 2.21], [4.136, 7.086, 8.403], [1.56, 7.547, 7.394], [6.618, 4.739, 9.568], [5.49, 9.282, 9.776], [6.578, 7.616, 7.729], [1.242, 2.537, 6.335], [6.331, 8.832, 2.585], [0.796, 5.124, 5.449], [1.642, 0.732, 0.853], [6.509, 1.326, 1.087], [3.054, 9.677, 6.071], [1.807, 6.23, 9.84], [9.263, 7.591, 6.382], [8.123, 0.434, 4.115], [1.617, 2.953, 3.457], [9.239, 2.077, 2.065], [2.319, 5.785, 2.326], [9.225, 1.47, 7.063], [2.73, 4.826, 7.406], [10.171, 4.707, 2.693]], "O": [[4.346, 2.226, 6.868], [3.223, 8.363, 0.399], [9.931, 6.897, 4.192], [0.855, 10.312, 7.444], [5.6, 6.071, 3.008], [3.773, 8.396, 3.501], [8.79, 2.813, 9.461], [10.384, 6.987, 0.898], [4.104, 2.671, 2.198], [0.191, 4.649, 8.18], [9.587, 3.0, 4.751], [9.352, 0.407, 10.065], [6.247, 6.838, 0.489], [8.028, 4.293, 7.389], [7.276, 8.139, 4.679], [6.952, 2.944, 5.455], [1.628, 8.689, 2.076], [6.772, 2.088, 8.518], [0.272, 0.815, 4.164], [1.946, 7.522, 4.75], [7.782, 8.904, 0.651], [4.019, 4.879, 0.43], [3.539, 4.011, 4.609], [9.55, 4.922, 0.083], [5.425, 0.051, 7.488], [3.645, 1.321, 4.431], [5.675, 10.178, 4.891], [0.372, 9.047, 10.166], [4.395, 0.138, 1.546], [0.909, 2.084, 8.875], [9.858, 9.985, 2.009], [2.971, 9.554, 8.717]], "Si": [[1.215, 4.246, 6.873], [8.323, 8.014, 7.644], [0.656, 2.289, 4.734], [9.455, 0.665, 3.087], [4.782, 1.699, 1.05], [9.565, 5.779, 1.585], [6.921, 9.702, 4.042], [7.626, 2.47, 1.64], [3.369, 8.336, 5.166], [7.202, 7.681, 1.591], [2.57, 6.355, 8.232], [6.28, 9.348, 8.29], [4.025, 8.52, 9.429], [8.518, 7.114, 4.951], [5.207, 6.728, 7.017], [0.162, 10.45, 0.618], [7.041, 4.441, 6.085], [0.419, 1.421, 7.392], [7.487, 3.602, 8.778], [3.351, 2.632, 3.644], [2.073, 9.237, 7.392], [2.458, 5.089, 0.714]]}}, "structure_relaxed_by_dft": {"cubic_cell_side_angstrom": 10.447, "positions_angstrom": {"Al": [[9.67, 4.825, 4.441], [6.11, 9.92, 0.995], [2.353, 7.441, 3.007], [0.56, 7.029, 5.803], [5.025, 1.628, 8.388], [10.324, 6.15, 9.474], [0.39, 3.163, 2.006], [2.813, 9.868, 1.46], [4.396, 0.558, 5.83], [8.413, 1.091, 8.641], [5.727, 4.979, 0.719], [5.392, 7.584, 3.841], [1.441, 7.784, 0.496], [8.997, 8.986, 9.845], [7.102, 5.248, 3.11], [8.329, 1.832, 5.484], [10.427, 3.534, 9.623], [1.855, 4.823, 3.831], [7.065, 6.471, 9.355], [4.065, 3.968, 6.397], [2.258, 2.051, 10.173]], "N": [[7.891, 5.42, 4.872], [7.968, 9.632, 8.3], [4.681, 7.389, 5.573], [5.551, 5.061, 6.625], [4.099, 1.943, 9.943], [8.834, 7.212, 9.09], [1.454, 3.608, 0.477], [6.873, 3.925, 1.893], [8.173, 6.495, 2.223], [4.138, 7.076, 8.406], [1.567, 7.544, 7.372], [6.611, 4.739, 9.558], [5.489, 9.281, 9.769], [6.581, 7.604, 7.728], [1.24, 2.534, 6.336], [6.336, 8.839, 2.584], [0.778, 5.119, 5.456], [1.648, 0.73, 0.854], [6.507, 1.331, 1.085], [3.039, 9.685, 6.062], [1.799, 6.233, 9.831], [9.26, 7.589, 6.375], [8.122, 0.44, 4.105], [1.617, 2.945, 3.451], [9.241, 2.075, 2.055], [2.319, 5.794, 2.308], [9.217, 1.472, 7.058], [2.725, 4.822, 7.403], [10.196, 4.711, 2.716]], "O": [[4.34, 2.226, 6.858], [3.224, 8.357, 0.407], [9.934, 6.914, 4.187], [0.846, 10.304, 7.451], [5.599, 6.09, 3.016], [3.79, 8.414, 3.507], [8.784, 2.811, 9.464], [10.38, 6.986, 0.907], [4.097, 2.672, 2.192], [0.192, 4.649, 8.19], [9.586, 2.992, 4.749], [9.353, 0.401, 10.058], [6.25, 6.828, 0.493], [8.025, 4.289, 7.382], [7.269, 8.14, 4.677], [6.946, 2.937, 5.446], [1.63, 8.691, 2.082], [6.763, 2.08, 8.52], [0.277, 0.802, 4.162], [1.963, 7.498, 4.738], [7.776, 8.903, 0.648], [4.019, 4.887, 0.416], [3.522, 4.016, 4.609], [9.559, 4.912, 0.11], [5.418, 0.043, 7.473], [3.646, 1.325, 4.425], [5.674, 10.18, 4.89], [0.375, 9.031, 10.157], [4.399, 0.136, 1.544], [0.907, 2.087, 8.876], [9.855, 9.972, 2.005], [2.964, 9.536, 8.715]], "Si": [[1.209, 4.242, 6.874], [8.322, 8.006, 7.642], [0.663, 2.277, 4.733], [9.457, 0.66, 3.079], [4.781, 1.7, 1.042], [9.57, 5.781, 1.608], [6.917, 9.709, 4.032], [7.62, 2.472, 1.65], [3.367, 8.337, 5.171], [7.197, 7.675, 1.596], [2.565, 6.353, 8.222], [6.278, 9.343, 8.284], [4.025, 8.511, 9.428], [8.516, 7.116, 4.944], [5.202, 6.716, 7.019], [0.172, 10.441, 0.616], [7.032, 4.434, 6.081], [0.413, 1.418, 7.391], [7.481, 3.598, 8.776], [3.346, 2.639, 3.642], [2.067, 9.23, 7.385], [2.456, 5.092, 0.708]]}}, "run_times": ["melt and quench on the learned potential PET-MAD-S 1.6 (with VASP's single points, to correct its pressure), 6 runs (99 to 104 atoms): 5,234 to 7,136 s each on 4 vCPUs (AMD EPYC, Intel Xeon).", "r²SCAN+rVV10 relaxation in VASP, 6 runs (99 to 104 atoms): 187 to 481 s each on 16 vCPUs (AMD EPYC, Intel Xeon).", "r²SCAN response to a field in VASP, 4 runs (99 to 104 atoms): 371 to 1,134 s each on 16 vCPUs (AMD EPYC, Intel Xeon).", "r²SCAN+rVV10 force constants in VASP, 4 runs (99 to 104 atoms): 394 to 524 s each on 16 vCPUs (AMD EPYC, Intel Xeon).", "r²SCAN+rVV10 elastic constants in VASP, 6 runs (99 to 104 atoms): 667 to 1,562 s each on 16 vCPUs (AMD EPYC, Intel Xeon).", "HSE06 levels in VASP, 4 runs (99 to 104 atoms): 104 to 363 s each on 16 vCPUs (AMD EPYC).", "r²SCAN optical spectrum in VASP, 4 runs (99 to 104 atoms): 367 to 1,193 s each on 16 vCPUs (AMD EPYC)."]}